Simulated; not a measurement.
{"formula": "MgZrPd2Sb2", "space_group": "I-42d", "property": "orbital make-up of the electronic states", "method": {"name": "r²SCAN, with Löwdin's projections of the states", "program": "our DFT code", "known_error": "In our tests on 61 crystals, our DFT code and VASP agreed within 0.05 eV on a centre and 1 point on a share nine times in ten, but another choice of orbitals often changes a share by 10 to 60% of itself, and typically moves a centre by 0.1 eV, or by 0.3 for an early metal's d and 0.7 for a metal's p."}, "notes": ["Our DFT code projects the states on free atoms' orbitals, made orthogonal by Löwdin's method, and our own script averages over energy, so counts and shares are approximate.", "A shell's centre is the mean energy of the middle 80% of its filled states, over all its element's atoms, and its marks are the means around their 10% and 90% points. Its count includes its share of the bonds, so a formally empty shell has one too.", "Energies are from the valence-band top, and states are counted down to −12 eV, or −17 for Zr 4d, Sb 5s and Sb 5p. A shell may have gaps between its marks, so its centre is a mean and needn't be a level. Weight in a distant band can pull a mark far out, and the centre too.", "The shares of the highest filled and the lowest empty state are means over any states that are degenerate with them. Those within 0.3 eV can differ, since a flatter band nearby can outweigh that state.", "The rest of the states lies in shells that aren't named, such as most elements' outer s, or in no orbital, as between the atoms. Most metals' empty p shells aren't projected on, so their neighbours' counts and shares take in part of that weight.", "These states are calculated without spin–orbit coupling, which would split Sb 5p."], "caution": "The crystal's structure or ground state is in some doubt; see the notes after the results.", "values": {"filled_shells": {"Zr 4d": {"electrons_per_atom": 3.0, "centre_eV": -2.92, "lower_mark_eV": -6.5, "upper_mark_eV": -0.8}, "Pd 4d": {"electrons_per_atom": 9.3, "centre_eV": -4.3, "lower_mark_eV": -5.4, "upper_mark_eV": -2.7}, "Sb 5s": {"electrons_per_atom": 1.6, "centre_eV": -10.27, "lower_mark_eV": -11.0, "upper_mark_eV": -5.5}, "Sb 5p": {"electrons_per_atom": 3.9, "centre_eV": -3.61, "lower_mark_eV": -5.9, "upper_mark_eV": -1.3}}, "shares_within_0.3_eV_of_the_valence_band_top_percent": {"Zr 4d": 62, "Sb 5p": 19, "Pd 4d": 9, "Sb 5s": 1, "the rest": 9}, "shares_within_0.3_eV_of_the_conduction_band_bottom_percent": {"Zr 4d": 51, "Pd 4d": 18, "Sb 5p": 15, "Sb 5s": 4, "the rest": 13}, "shares_of_the_highest_filled_state_percent": {"Zr 4d": 74, "Sb 5p": 9, "Pd 4d": 6, "Sb 5s": 1, "the rest": 10}, "shares_of_the_lowest_empty_state_percent": {"Zr 4d": 56, "Pd 4d": 20, "Sb 5p": 12, "Sb 5s": 1, "the rest": 11}}, "structure": {"cell": {"a": 6.329, "c": 12.722}, "sites": [["Mg", "4a", 0, 0, 0], ["Zr", "4b", 0, 0, 0.5], ["Pd", "8d", 0.2576, 0.25, 0.125], ["Sb", "8c", 0, 0, 0.2469]], "relaxed_in": "r²SCAN", "starting_structure": "a calculated one from the Open Quantum Materials Database"}, "ground_state": {"method": "r²SCAN", "program": "our DFT code", "energy_above_hull_meV_per_atom": 0, "magnetic_order": "none"}, "notes_on_the_results": {"notes": ["The remaining notes are on the crystal's structure and ground state.", "Without spin–orbit coupling, a narrow gap in r²SCAN of a compound of Sb, Te, Hg or Tl can be too wide as well as too narrow."]}, "run_times": {"this_property": ["Our DFT code, r²SCAN single point with density of states (12 atoms, 5×5×5 k-mesh, 10×10×10 k-mesh for the density of states): 28 s on 16 vCPUs (AMD EPYC)."]}}